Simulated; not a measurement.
{"subject": "Segregation of In to the coincidence interface of Ru(0001) with O-terminated α-quartz SiO2(0001)", "series": ["Guests at the coincidence interface of Ru(0001) with O-terminated α-quartz SiO2(0001), in which the guest changes", "In at the interfaces of Ru (hcp), in which the other material or the faces that meet changes"], "method": "Plane-wave PAW r²SCAN, at a cutoff of 540 eV, with no spin–orbit coupling, zero-point energy or entropy. The periodic cell has 159 sites and one guest for every 0.82 nm² of the interface, 9.8 Å from its images. Its size is fixed, and its second interface, whose atoms are held, is 14.3 Å away across the Ru. The learned potential PET-MAD proposed forms at the interface from 41 starts. r²SCAN relaxed 8 of those forms, mostly the likeliest to be lowest. The perfect crystal, in a cell of 96 sites, was searched likewise. The starts had the guest both on sites and in holes, and an atom that it replaces goes to the perfect crystal. A guest beside a vacancy wasn't tried, and a large one may lie lower there. Nor was it tried on the sites of the SiO2 or inside that, where it may lie lower. Relaxations ran to 0.015 eV/Å, looser than the program's default, on 6 k-points with a Gaussian smearing of 0.25 eV. Each energy is a single point on 31 k-points, at a smearing of 0.15 eV, with a search for lower electronic states, extrapolated to no smearing. In those the program solves a few k-points and interpolates to the rest, which isn't its default, and the search's trials take a coarser mesh. The other cells' meshes are about as dense. The other methods are such single points on r²SCAN's lowest structures, scaled to their own volume of Ru: PBEsol (510 eV, lengths × 0.9954) and RPBE (510 eV, lengths × 1.0116). Neighbours are an element's atoms up to 1.25 times as far as its nearest. A segregation energy is a form's energy less that of the guest's lowest form in the perfect crystal, so a negative one means that the interface binds it. Whether the guest would dissolve or precipitate isn't tested.", "known_errors": "In our tests on 6 cases at interfaces, twice the area moved the lowest segregation energy by 0.04 eV on average (8% of the mean size, and at most 0.11 eV), and the change in the work of separation by 0.07 eV on average (8% of the mean size, and at most 0.18 eV). Harder searches on other potentials found a form over 0.05 eV lower, in the bulk or at the interface, in none of 20 random cases, and on the faces in 4 of 20. None of those tests had a compound wire or SiO2. ", "lab_check": "Too few measurements could be compared to pass or fail our segregation energies at interfaces. Against the only one, a loosely measured enthalpy at Al's interface with Al₂O₃, r²SCAN bound the guest too weakly, by 57% of the measured size.", "clean_interface": {"method": "r²SCAN", "surface_cells_of_wire_and_partner": [13, 4], "angle_between_their_shortest_lattice_vectors_deg": 13.9, "wire_strain_percent": 0, "partner_principal_strains_percent": [-0.9, -0.9], "wire_thickness_A": 14.3, "partner_thickness_A": 11.2, "wire_atoms_in_a_full_layer": 13, "wire_atoms_added_at_the_interface": 0, "wires_outer_layers": [{"atoms": 13, "spacing_from_the_partners_first_layer_A": 1.63}], "pairs_across_the_interface": {"Ru-O": {"shortest_A": 1.97, "within_2.54_A": {"pairs_per_nm2": 19.4, "mean_A": 2.16}}, "Ru-Si": {"shortest_A": 2.73, "within_3.08_A": {"pairs_per_nm2": 4.9, "mean_A": 2.97}}}, "work_of_parting_one_layer_within_the_wire_J_m2": 5.56, "bonds_that_the_partners_bare_face_formed_A": {"O-O": [1.61, 1.61, 1.61, 1.61]}, "found_by": "learned potentials' searches over translations and the number of the wire's atoms, with the lowest forms relaxed in r²SCAN. The orientation and termination were chosen, and the interface was kept sharp."}, "in_the_perfect_crystal": [{"form": "in place of Ru", "r²SCAN": {"site_without_the_guest": {"neighbours": "12 Ru at a mean 2.67 Å", "Voronoi_volume_A3": 13.5}, "guest_to_neighbours_A": {"Ru": [2.72, 2.72, 2.72, 2.72, 2.72, 2.72, 2.76, 2.76, 2.76, 2.76, 2.76, 2.77]}, "guest_Voronoi_volume_A3": 14.6, "largest_move_of_the_host_A": 0.08, "guest_Bader_charge_e": 0.59}}], "at_the_interface": [{"form": "in place of Ru, on the plane (the roomiest site)", "such_places_per_nm2": 1.21, "r²SCAN": {"site_without_the_guest": {"neighbours": "9 Ru at a mean 2.65 Å and 3 O at a mean 2.99 Å", "Voronoi_volume_A3": 15.0}, "guest_off_that_site_A": 0.96, "guest_to_neighbours_A": {"O": [2.29, 2.29, 2.55, 2.72], "Ru": [2.81, 2.84, 2.86, 2.87, 2.9, 2.96, 3.32, 3.38, 3.4], "Si": [3.09, 3.34, 3.8]}, "guest_Voronoi_volume_A3": 15.2, "largest_move_of_the_host_A": 0.41, "guest_Bader_charge_e": 1.16, "segregation_energy_eV": -1.82}}, {"form": "in place of Ru, on the plane", "such_places_per_nm2": 1.21, "r²SCAN": {"site_without_the_guest": {"neighbours": "2 O at a mean 2.36 Å and 9 Ru at a mean 2.67 Å", "Voronoi_volume_A3": 13.7}, "guest_off_that_site_A": 0.79, "guest_to_neighbours_A": {"O": [2.17, 2.23], "Ru": [2.74, 2.8, 2.81, 2.88, 2.88, 3.0, 3.19, 3.26, 3.31]}, "guest_Voronoi_volume_A3": 15.8, "largest_move_of_the_host_A": 0.73, "guest_Bader_charge_e": 1.09, "segregation_energy_eV": -1.81}}, {"form": "in place of Ru, 0.7 Å from the plane", "such_places_per_nm2": 1.21, "r²SCAN": {"site_without_the_guest": {"neighbours": "2 O at a mean 2.22 Å and 9 Ru at a mean 2.73 Å", "Voronoi_volume_A3": 13.4}, "guest_off_that_site_A": 0.43, "guest_to_neighbours_A": {"O": [2.22, 2.26], "Ru": [2.73, 2.77, 2.8, 2.88, 2.94, 2.97, 3.03, 3.06, 3.07]}, "guest_Voronoi_volume_A3": 15.6, "largest_move_of_the_host_A": 0.3, "guest_Bader_charge_e": 1.06, "segregation_energy_eV": -1.6}}, {"form": "in place of Ru, 0.8 Å from the plane", "such_places_per_nm2": 1.21, "r²SCAN": {"site_without_the_guest": {"neighbours": "1 O at a mean 2.35 Å and 9 Ru at a mean 2.66 Å", "Voronoi_volume_A3": 14.6}, "guest_off_that_site_A": 0.55, "guest_to_neighbours_A": {"O": [2.38, 2.86, 2.87], "Ru": [2.76, 2.77, 2.77, 2.79, 2.79, 2.85, 2.99, 3.04, 3.09], "Si": [3.26, 3.48, 4.01]}, "guest_Voronoi_volume_A3": 16.0, "largest_move_of_the_host_A": 0.25, "guest_Bader_charge_e": 0.89, "segregation_energy_eV": -1.6}}, {"form": "in place of Ru, 0.1 Å from the plane", "such_places_per_nm2": 1.21, "r²SCAN": {"site_without_the_guest": {"neighbours": "1 O at a mean 2.13 Å and 9 Ru at a mean 2.66 Å", "Voronoi_volume_A3": 13.9}, "guest_off_that_site_A": 0.68, "guest_to_neighbours_A": {"O": [2.2, 2.4], "Ru": [2.76, 2.8, 2.83, 2.86, 2.88, 2.89, 3.08, 3.11, 3.2]}, "guest_Voronoi_volume_A3": 16.2, "largest_move_of_the_host_A": 0.41, "guest_Bader_charge_e": 1.05, "segregation_energy_eV": -1.43}}, {"form": "in place of Ru, 0.7 Å from the plane", "such_places_per_nm2": 1.21, "r²SCAN": {"site_without_the_guest": {"neighbours": "2 O at a mean 2.13 Å and 9 Ru at a mean 2.72 Å", "Voronoi_volume_A3": 12.9}, "guest_off_that_site_A": 0.35, "guest_to_neighbours_A": {"O": [2.13, 2.19], "Ru": [2.76, 2.78, 2.78, 2.83, 2.91, 2.92, 2.93, 2.95, 2.99]}, "guest_Voronoi_volume_A3": 14.9, "largest_move_of_the_host_A": 0.28, "guest_Bader_charge_e": 1.1, "segregation_energy_eV": -1.41}}, {"form": "in place of Ru, 0.8 Å from the plane (the tightest site)", "such_places_per_nm2": 1.21, "r²SCAN": {"site_without_the_guest": {"neighbours": "1 O at a mean 1.97 Å and 9 Ru at a mean 2.64 Å", "Voronoi_volume_A3": 12.4}, "guest_off_that_site_A": 0.59, "guest_to_neighbours_A": {"O": [2.04], "Ru": [2.71, 2.74, 2.79, 2.79, 2.81, 2.85, 3.04, 3.06, 3.1]}, "guest_Voronoi_volume_A3": 14.9, "largest_move_of_the_host_A": 0.65, "guest_Bader_charge_e": 1.02, "segregation_energy_eV": -1.19}}], "lowest_form": {"segregation_energy_eV": {"r²SCAN": -1.82, "PBEsol": -1.76, "RPBE": -1.55}, "agreement": "The methods agree on the sign. In r²SCAN, PBEsol and RPBE the interface binds the guest. They span 0.27 eV, or 15% of the largest."}, "cohesion": {"method": "The cell is parted between its two materials by 13 Å of vacuum, with a dipole correction, and relaxed. The change in the work of separation is the guest's energy on the faces less that in its lowest form at the interface (Rice and Wang's measure), so a positive one strengthens it and a negative one embrittles it. This is ideal brittle parting, with no plasticity, and it matters only as far as the guest gathers there. r²SCAN relaxed 2 of the potential's forms on the faces. The two materials stay joined at the cell's second interface.", "lab_check": "This sort missed its lab check, of the sign of a guest's effect on adhesion. With the guest in the lowest form that counted on either face, r²SCAN (in some cases r²SCAN+rVV10) had the right sign in 12 of 13 cases where it lowers a measured adhesion, and in 6 of 11 where it raises one (3 of 11 before we found values on oxides' faces unsound, and stopped counting them). With the guest kept on the wire's face those were 9 of 13 and 9 of 11. Most of the measurements are loose, and a bare face can be far more reactive than a real one.", "doubts": ["The bare oxygen-rich face is far more reactive than a real one, and the lowest way of pairing its oxygens wasn't searched for.", "Some of these results are doubtful; see the notes after them."], "with_the_guest_on_the_face_of_the_wire": {"form": "in place of Ru, 0.6 Å beyond the outermost plane of the face of Ru", "r²SCAN": {"site_without_the_guest": {"neighbours": "9 Ru at a mean 2.66 Å"}, "guest_off_that_site_A": 0.58, "guest_to_neighbours_A": {"Ru": [2.82, 2.82, 2.82, 2.82, 2.82, 2.82, 3.06, 3.07, 3.07]}, "largest_move_of_the_host_A": 0.06, "guest_Bader_charge_e": 0.39, "change_in_work_function_eV": -0.07, "segregation_energy_eV": -2.47}, "change_in_work_of_separation_eV_per_guest": {"r²SCAN": -0.65, "PBEsol": -0.78, "RPBE": -0.81}, "at_this_coverage": {"r²SCAN": {"J_m2": -0.13, "percent_of_the_clean_work": -2.9}}, "agreement": "The methods agree on the sign. In r²SCAN, PBEsol and RPBE it lowers the work of this parting, which may not be the easiest. They span 0.16 eV, or 20% of the largest."}, "with_the_guest_on_the_face_of_the_other_material": "No value is given. That parting may be the easier one.", "notes_on_the_results": {"doubts": ["So its faces are metastable, and the value of a guest that disturbs them is unsure by up to about 3.3 eV."]}}, "structure": {"about": "The lowest form at the interface, relaxed in r²SCAN, in Å, from the guest outwards. The interface is normal to z.", "cell": [[9.465, 2.342, 0.0], [-6.761, 7.026, 0.0], [0.334, -0.033, 25.426]], "atoms": "In 0.00 0.00 0.00; O 1.90 0.69 1.06; O -0.25 2.12 0.83; O -0.53 -1.06 2.26; O -2.50 0.05 1.08; Ru -2.64 0.08 -0.95; Ru 2.70 0.15 -0.89; Ru 1.39 -2.39 -0.73; Ru -1.36 -2.33 -1.00; Ru -1.26 2.40 -1.03; Ru 1.36 2.45 -0.95; Si -2.11 -1.32 1.83; Ru 0.09 -1.48 -2.97; Si 2.74 -0.43 1.86; O 2.90 -1.55 0.63; Ru -1.28 0.82 -3.02; Ru 1.39 0.85 -2.99; O -2.33 -2.54 0.79; O 0.48 -3.65 0.91; Si 0.38 -1.11 3.62; O 1.92 -1.01 3.12; Si -0.69 3.35 1.82; Ru 2.74 -1.49 -2.89; Ru -2.65 -1.48 -2.99; O -1.74 2.75 2.88; Ru 0.07 3.19 -3.00; O -0.01 0.10 4.61; O -2.86 -1.74 3.19; Ru -4.02 2.33 -0.96; O 4.15 0.17 2.35; O 0.54 3.98 2.63; Ru 4.22 -2.36 -0.80; O 1.53 2.13 4.22; O -4.75 1.28 0.75; Ru 1.40 -3.82 -2.96; O 0.14 -2.50 4.37; Ru -1.30 -3.85 -3.02; Ru -4.01 0.84 -3.00; Ru 0.05 0.06 -5.10; Ru 4.10 0.82 -2.94; Ru -2.68 3.22 -2.97; Ru 2.77 3.17 -2.96; Ru -5.30 0.10 -0.92; Si 1.73 3.63 3.65; O -3.29 1.10 4.23; Si -3.12 2.61 3.68; Si 0.67 1.37 5.36; Ru 5.54 0.11 -0.92; Ru -1.29 -2.27 -5.11; Ru 1.41 -2.27 -5.09; Ru -2.66 0.07 -5.12; Ru 2.75 0.06 -5.11; Ru -1.31 2.41 -5.12; Ru 1.41 2.41 -5.11; O -4.32 3.02 2.69; O 5.54 -2.50 0.84; Si -5.46 2.28 1.81; Si 5.12 0.20 3.65; Ru 5.44 -1.50 -2.97; O -0.46 2.33 6.03; Si -0.48 -3.38 5.57; Si -3.96 0.22 5.41; O 5.05 -1.28 4.28; O -4.77 -1.03 4.75; O 1.62 0.92 6.56; Ru 4.09 -2.27 -5.10; Ru -4.00 2.41 -5.11; O 3.12 -1.15 6.10; O -1.77 -2.67 6.25; O -2.82 -0.28 6.43; O 3.65 -3.41 4.94; O -6.36 1.41 2.82; Ru 6.79 -2.26 -0.98; Ru -6.75 2.45 -0.97; Si 4.30 -2.05 5.49; Ru 0.05 -1.50 -7.24; Ru -5.36 0.05 -5.11; Ru -1.30 0.84 -7.24; Ru 1.40 0.85 -7.24; Ru 5.45 0.07 -5.10; O 0.69 -3.60 6.66; Si 2.61 -0.14 7.24; Si -2.13 -1.48 7.27; Ru -2.66 -1.50 -7.23; Ru 2.75 -1.50 -7.23; Ru 0.04 3.18 -7.23; O -0.73 -1.00 7.91; Si -0.55 3.44 7.22; O -5.06 1.08 6.19; Ru -1.31 -3.84 -7.24; Ru 1.40 -3.83 -7.25; Ru -4.02 0.85 -7.25; Ru -2.66 3.19 -7.24; Ru 4.10 0.84 -7.24; O 1.84 -0.98 8.38; O 0.92 3.83 7.75; Ru -6.71 2.40 -5.10; O 3.83 0.67 7.88; Ru 6.80 -2.27 -5.11; O 5.41 -2.33 6.62; O -1.35 2.95 8.53; Si 0.38 -1.03 9.08; Ru 5.45 -1.50 -7.24; O -3.83 2.58 7.95; O -3.12 -1.95 8.45; Si -5.27 2.19 7.34; Ru 0.05 0.06 -9.37; O -7.76 2.27 4.92; Ru -1.31 -2.27 -9.38; Ru -2.66 0.06 -9.37; Ru 1.40 -2.28 -9.39; Ru 2.74 0.06 -9.39; Ru -1.30 2.41 -9.39; Ru 1.40 2.40 -9.38; Ru -6.71 0.85 -7.25; Si 1.85 3.68 9.08; Si -2.80 2.72 9.18; O 0.10 0.26 10.02; O 1.74 2.28 9.87; O 0.34 -2.33 10.08; Si 4.88 0.71 9.10; Ru 4.10 -2.28 -9.38; Ru -4.03 2.41 -9.40; O -6.12 1.62 8.57; O -2.52 1.50 10.24; Ru -5.38 0.07 -9.38; Ru 5.46 0.07 -9.37; O -4.62 -0.25 9.91; O 4.54 -0.46 10.21; O 3.39 -3.15 10.20; O -1.19 -4.52 10.18; Ru -1.31 0.83 -11.49; Ru 1.40 0.83 -11.51; Ru 0.05 -1.51 -11.53; Ru -6.71 2.40 -9.39; Ru 6.80 -2.29 -9.38; Ru -2.65 -1.52 -11.52; Ru 0.37 0.06 11.91; Ru 2.75 -1.52 -11.53; Ru 0.04 3.17 -11.53; Ru 1.65 -2.32 11.77; Ru -0.93 -2.31 11.86; Ru -2.33 0.05 11.90; Ru -1.02 2.33 11.89; Ru 1.75 2.33 11.85; Ru -1.33 -3.85 -11.50; Ru -4.03 0.83 -11.51; Ru 4.10 0.85 -11.50; Ru 1.39 -3.84 -11.55; Ru -2.67 3.19 -11.53; Ru 3.15 0.01 11.87; Ru -3.66 2.33 11.86; Ru 5.45 -1.51 -11.49; Ru -4.99 -0.01 11.84; Ru 4.45 -2.32 11.83; Ru 5.74 -0.03 11.93; Ru -6.71 0.83 -11.53; Ru -6.48 2.37 11.86; Ru 7.15 -2.33 11.87"}, "run_times": ["relaxations with the learned potential PET-MAD, which propose the guest's sites, 3 runs (96 to 159 atoms): 186 to 1,116 s each on 16 vCPUs (AMD EPYC).", "r²SCAN relaxation, 5 runs (96 to 159 atoms): 108 to 633 s each on 8 vCPUs (AMD EPYC, Intel Xeon).", "r²SCAN single point, with a search for lower electronic states, in the DFT code, 2 runs (96 atoms): 428 to 696 s each on 16 vCPUs (AMD EPYC, Intel Xeon).", "PBEsol stresses of the perfect crystal, for its lattice, in the DFT code (2 atoms): 13 s on 16 vCPUs (AMD EPYC).", "PBEsol single point, with a search for lower electronic states, in the DFT code, 2 runs (96 atoms): 361 to 845 s each on 8 vCPUs (AMD EPYC, Intel Xeon).", "RPBE stresses of the perfect crystal, for its lattice, in the DFT code (2 atoms): 13 s on 16 vCPUs (AMD EPYC).", "RPBE single point, with a search for lower electronic states, in the DFT code, 2 runs (96 atoms): 391 to 405 s each on 8 vCPUs (AMD EPYC).", "r²SCAN relaxation, 12 runs (159 atoms): 328 to 809 s each on 16 vCPUs (AMD EPYC, Intel Xeon, Intel Xeon 6975P-C).", "r²SCAN single point, with a search for lower electronic states, in the DFT code, 2 runs (159 atoms): 54 to 86 s each on one H200.", "r²SCAN single point, with a search for lower electronic states, in the DFT code, 8 runs (159 atoms): 55 to 94 s each on one H100.", "PBEsol single point, with a search for lower electronic states, in the DFT code (159 atoms): 856 s on 16 vCPUs (Intel Xeon).", "PBEsol single point, with a search for lower electronic states, in the DFT code, 2 runs (159 atoms): 25 to 33 s each on one H200.", "RPBE single point, with a search for lower electronic states, in the DFT code (159 atoms): 701 s on 16 vCPUs (Intel Xeon 6975P-C).", "RPBE single point, with a search for lower electronic states, in the DFT code, 2 runs (159 atoms): 30 to 56 s each on one H100.", "r²SCAN relaxation (159 atoms): 20 s on one H200.", "r²SCAN relaxation, 3 runs (159 to 160 atoms): 23 to 37 s each on one H100.", "PBEsol single point, with a search for lower electronic states, in the DFT code (159 atoms): 47 s on one H100.", "RPBE single point, with a search for lower electronic states, in the DFT code (159 atoms): 42 s on one H200."]}